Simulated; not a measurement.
{"formula": "C16H8Cl2N2O2S2", "space_group": "P-1", "property": "effective masses", "method": {"name": "r²SCAN+rVV10 without spin–orbit coupling or phonons, as the bare bands' conductivity masses, averaged over each edge's carriers at 300 K", "program": "The DFT code and BoltzTraP2 26.3.1", "known_error": "We have no test on crystals of molecules, whose masses depend strongly on the functional, and whose real carriers often hop as small polarons."}, "notes": ["A carrier's mass is the harmonic mean over directions.", "The distance to the next band is the least at one k-point, among the states within 0.1 eV of the edge.", "Coordinates of k are in the reciprocal axes of the conventional cell."], "caution": "The crystal's structure or ground state is in some doubt; see the notes after the results.", "structure": {"cell": {"a": 4.553, "b": 7.791, "c": 10.322, "alpha": 92.57, "beta": 100.22, "gamma": 94.64}, "sites": [["C", "2i", 0.0189, 0.036, 0.2456], ["C", "2i", 0.072, 0.6288, 0.6754], ["C", "2i", 0.0968, 0.3441, 0.2262], ["C", "2i", 0.1409, 0.1761, 0.1869], ["C", "2i", 0.1437, 0.9376, 0.6552], ["C", "2i", 0.1856, 0.7694, 0.6164], ["C", "2i", 0.4289, 0.4461, 0.039], ["C", "2i", 0.4441, 0.2596, 0.0207], ["H", "2i", 0.0564, 0.9063, 0.2137], ["H", "2i", 0.109, 0.4991, 0.6439], ["H", "2i", 0.2368, 0.045, 0.6082], ["H", "2i", 0.3456, 0.0185, 0.0725], ["O", "2i", 0.4122, 0.797, 0.0617], ["N", "2i", 0.3069, 0.1454, 0.09], ["S", "2i", 0.2451, 0.5295, 0.1618], ["Cl", "2i", 0.3776, 0.7338, 0.488]], "relaxed_in": "r²SCAN+rVV10", "starting_structure": "a measured one from the Crystallography Open Database"}, "values": {"electron_mass_mₑ": 2.2, "electron_masses_by_direction_mₑ": {"at 3° from a": 1.2, "at 5° from the normal to the ac plane": 2.3, "at 3° from the normal to the ab plane": 22}, "electron_density_of_states_mass_mₑ": 2.5, "effective_density_of_conduction_states_at_300_K_per_cm3": 1e+20, "conduction_bottom_at": "zone-boundary point k = (0.5, −0.5, 0)", "distance_to_the_next_conduction_band_eV": 1.48, "hole_mass_mₑ": 2.6, "hole_masses_by_direction_mₑ": {"at 16° from a": 1.1, "at 8° from [1−11]": 5.1, "at 25° from [111]": 32}, "hole_density_of_states_mass_mₑ": 3.6, "effective_density_of_valence_states_at_300_K_per_cm3": 1.7e+20, "valence_top_at": "zone-boundary point k = (0.5, −0.5, 0)", "distance_to_the_next_valence_band_eV": 0.95}, "ground_state": {"method": "r²SCAN+rVV10", "program": "dft", "energy_above_hull_meV_per_atom": 279, "magnetic_order": "none"}, "notes_on_the_results": {"notes": ["The remaining notes are on the crystal's structure and ground state.", "In our tests on crystals of molecules, so narrow a gap in r²SCAN+rVV10 was typically 25 to 40% narrower than HSE06's, which may itself be too narrow."]}, "run_times": {"this_property": ["r²SCAN+rVV10 single point with band energies, 5 runs (32 atoms, 30 k-points): from 9 s (bands at 82 k-points) to 21 s (bands at 320 k-points) on 16 vCPUs (AMD EPYC), summing to 77 s.", "BoltzTraP2, band interpolation and Boltzmann transport (32 atoms, 2 bands, 591 irreducible k-points): 7 s on 4 vCPUs (AMD EPYC).", "Together these used 21 vCPU-minutes."]}}